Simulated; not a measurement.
{"series": "W on Zn in Zn₂SnO₄", "what_changes": "the dopant's concentration, and with it the shape of its ordered array", "about": "These values are gathered from the members' own records, and the series may have further members that aren't given here. A pair of members is compared in the methods that have both. The methods disagree on it if two put it in opposite orders, each by more than any stated margin, and it's otherwise too close to tell if one is within that margin. Signs are counted likewise. A percentage is null where the mean size is within the margin. Agreement between methods doesn't show that they're right.", "quantities": [{"quantity": "free electrons for each dopant, with holes negative", "methods_and_checks": ["Plane-wave PAW calculations in VASP 6.6.1 (our patched build) of ordered supercells with the undoped lattice, on r²SCAN's structures (with rVV10 in a layered host), with no spin–orbit coupling. Our own script unfolds their bands onto the host's."], "members": [{"member": "3.12% of the Zn sites (7.7×10²⁰ cm⁻³)", "note": "It takes the site Zn 4a, beside 6 O. In r²SCAN, TASK and LAK it has a moment.", "r²SCAN": 1.0, "TASK": 1.0, "LAK": 1.0}, {"member": "6.25% of the Zn sites (1.5×10²¹ cm⁻³)", "note": "It takes the site Zn 4a, beside 6 O. In HSE06, r²SCAN, TASK and LAK it has a moment.", "HSE06": 1.0, "r²SCAN": 1.0, "TASK": 1.0, "LAK": 1.0}, {"member": "12.5% of the Zn sites (3.1×10²¹ cm⁻³)", "note": "It takes the site Zn 4a, beside 6 O. In HSE06, r²SCAN, TASK and LAK it has a moment. In HSE06, r²SCAN, TASK and LAK its effect on the Fermi level is uncertain. In HSE06, r²SCAN, TASK and LAK a band edge isn't well defined.", "HSE06": 1.0, "r²SCAN": 1.0, "TASK": 1.0, "LAK": 1.0}], "agreement": {"margin": 0.15, "all methods": {"on_each_member's_sign": {"agree": 3, "disagree": 0}, "on_each_pair's_order": {"agree": 0, "disagree": 0, "too_close_to_tell": 3}}, "TASK against r²SCAN": {"on_each_member's_sign": {"agree": 3, "disagree": 0}, "on_each_pair's_order": {"agree": 0, "disagree": 0, "too_close_to_tell": 3}, "mean_difference": 0.0, "mean_absolute_difference_as_percent_of_the_mean_size": 0.0, "mean_absolute_difference_in_changes_between_members_as_percent_of_their_mean_size": null}, "LAK against r²SCAN": {"on_each_member's_sign": {"agree": 3, "disagree": 0}, "on_each_pair's_order": {"agree": 0, "disagree": 0, "too_close_to_tell": 3}, "mean_difference": 0.0, "mean_absolute_difference_as_percent_of_the_mean_size": 0.0, "mean_absolute_difference_in_changes_between_members_as_percent_of_their_mean_size": null}, "HSE06 against r²SCAN": {"on_each_member's_sign": {"agree": 2, "disagree": 0}, "on_each_pair's_order": {"agree": 0, "disagree": 0, "too_close_to_tell": 1}, "mean_difference": 0.0, "mean_absolute_difference_as_percent_of_the_mean_size": 0.0, "mean_absolute_difference_in_changes_between_members_as_percent_of_their_mean_size": null}}}, {"quantity": "the change in the gap between the host's band edges, at the undoped lattice, in eV", "methods_and_checks": ["Plane-wave PAW calculations in VASP 6.6.1 (our patched build) of ordered supercells with the undoped lattice, on r²SCAN's structures (with rVV10 in a layered host), with no spin–orbit coupling. Our own script unfolds their bands onto the host's. None of these functionals has the carriers' dynamical screening, which narrows a real doped crystal's gap, and only the hybrid has part of their exchange. The gap's narrowing by carriers missed our check: for Si in β-Ga₂O₃ and Zn in GaAs, HSE06 gave only about 12% of that inferred from measurements, and the meta-GGAs about 5%. It missed our check on the differences between one host's dopants. The array's shape matters. For 147 dopants in two shapes of cell, scaled to one concentration, r²SCAN's change of gap differed by a median of 0.012 eV (28% of it), and for one in ten by over 0.04 eV, or more than its own size. The edges are the host's own, at 0.56 of the way from Γ to Z and at Γ, and each is the mean of any states that the dopant splits, at one k-point of the cell. Its own states, a split-off one or another valley may lie further into the gap."], "members": [{"member": "3.12% of the Zn sites (7.7×10²⁰ cm⁻³)", "note": "It takes the site Zn 4a, beside 6 O. In r²SCAN, TASK and LAK it has a moment.", "r²SCAN": -0.013, "TASK": -0.012, "LAK": 0.043}, {"member": "6.25% of the Zn sites (1.5×10²¹ cm⁻³)", "note": "It takes the site Zn 4a, beside 6 O. In HSE06, r²SCAN, TASK and LAK it has a moment.", "HSE06": -0.057, "r²SCAN": 0.034, "TASK": 0.032, "LAK": 0.023}, {"member": "12.5% of the Zn sites (3.1×10²¹ cm⁻³)", "note": "It takes the site Zn 4a, beside 6 O. In HSE06, r²SCAN, TASK and LAK it has a moment. In HSE06, r²SCAN, TASK and LAK its effect on the Fermi level is uncertain. In HSE06, r²SCAN, TASK and LAK a band edge isn't well defined."}], "agreement": {"margin": 0.01, "all methods": {"on_each_member's_sign": {"agree": 0, "disagree": 2}, "on_each_pair's_order": {"agree": 0, "disagree": 1}}, "TASK against r²SCAN": {"on_each_member's_sign": {"agree": 2, "disagree": 0}, "on_each_pair's_order": {"agree": 1, "disagree": 0}, "mean_difference": -0.0005, "mean_absolute_difference_as_percent_of_the_mean_size": 6.4, "mean_absolute_difference_in_changes_between_members_as_percent_of_their_mean_size": 6.4}, "LAK against r²SCAN": {"on_each_member's_sign": {"agree": 1, "disagree": 1}, "on_each_pair's_order": {"agree": 0, "disagree": 1}, "mean_difference": 0.0225, "mean_absolute_difference_as_percent_of_the_mean_size": 142.6, "mean_absolute_difference_in_changes_between_members_as_percent_of_their_mean_size": 142.6}}}, {"quantity": "the change in the gap once the lattice is free, in eV", "methods_and_checks": ["Plane-wave PAW calculations in VASP 6.6.1 (our patched build) of ordered supercells with the undoped lattice, on r²SCAN's structures (with rVV10 in a layered host), with no spin–orbit coupling. Our own script unfolds their bands onto the host's. None of these functionals has the carriers' dynamical screening, which narrows a real doped crystal's gap, and only the hybrid has part of their exchange. The gap's narrowing by carriers missed our check: for Si in β-Ga₂O₃ and Zn in GaAs, HSE06 gave only about 12% of that inferred from measurements, and the meta-GGAs about 5%. It missed our check on the differences between one host's dopants. The array's shape matters. For 147 dopants in two shapes of cell, scaled to one concentration, r²SCAN's change of gap differed by a median of 0.012 eV (28% of it), and for one in ten by over 0.04 eV, or more than its own size. The edges are the host's own, at 0.56 of the way from Γ to Z and at Γ, and each is the mean of any states that the dopant splits, at one k-point of the cell. Its own states, a split-off one or another valley may lie further into the gap. To that is added the undoped host's change of gap, in r²SCAN, under the strain that would free the doped cell."], "members": [{"member": "3.12% of the Zn sites (7.7×10²⁰ cm⁻³)", "note": "It takes the site Zn 4a, beside 6 O. In r²SCAN, TASK and LAK it has a moment.", "r²SCAN": -0.049, "TASK": -0.048, "LAK": 0.008}, {"member": "6.25% of the Zn sites (1.5×10²¹ cm⁻³)", "note": "It takes the site Zn 4a, beside 6 O. In HSE06, r²SCAN, TASK and LAK it has a moment.", "HSE06": -0.129, "r²SCAN": -0.037, "TASK": -0.039, "LAK": -0.048}, {"member": "12.5% of the Zn sites (3.1×10²¹ cm⁻³)", "note": "It takes the site Zn 4a, beside 6 O. In HSE06, r²SCAN, TASK and LAK it has a moment. In HSE06, r²SCAN, TASK and LAK its effect on the Fermi level is uncertain. In HSE06, r²SCAN, TASK and LAK a band edge isn't well defined."}], "agreement": {"margin": 0.01, "all methods": {"on_each_member's_sign": {"agree": 1, "disagree": 0, "too_close_to_tell": 1}, "on_each_pair's_order": {"agree": 0, "disagree": 1}}, "TASK against r²SCAN": {"on_each_member's_sign": {"agree": 2, "disagree": 0}, "on_each_pair's_order": {"agree": 0, "disagree": 0, "too_close_to_tell": 1}, "mean_difference": -0.0005, "mean_absolute_difference_as_percent_of_the_mean_size": 3.5, "mean_absolute_difference_in_changes_between_members_as_percent_of_their_mean_size": 25.0}, "LAK against r²SCAN": {"on_each_member's_sign": {"agree": 1, "disagree": 0, "too_close_to_tell": 1}, "on_each_pair's_order": {"agree": 0, "disagree": 1}, "mean_difference": 0.023, "mean_absolute_difference_as_percent_of_the_mean_size": 79.1, "mean_absolute_difference_in_changes_between_members_as_percent_of_their_mean_size": 566.7}}}, {"quantity": "the Fermi level's depth into the conduction band, in eV", "methods_and_checks": ["Plane-wave PAW calculations in VASP 6.6.1 (our patched build) of ordered supercells with the undoped lattice, on r²SCAN's structures (with rVV10 in a layered host), with no spin–orbit coupling. Our own script unfolds their bands onto the host's. The rise of the absorption edge, or of the Fermi level over the valence edge, missed our check: for 10 donors in oxides and GaN, HSE06's was always above the measured one, by a median of 0.24 eV, or 82%, and the meta-GGAs' by 0.23 to 0.29 eV. It had the right order in 39 of the 41 pairs of one lab's samples that differ by over 0.05 eV. Between two shapes of cell, for 120 donors and acceptors in r²SCAN, the dopant's effect on the Fermi level differed by a median of 0.006 eV (2% of its depth), and for one in ten by over 0.04 eV (9%). Its effect on the mass differed by under 4% of the mass for nine in ten."], "members": [{"member": "3.12% of the Zn sites (7.7×10²⁰ cm⁻³)", "note": "It takes the site Zn 4a, beside 6 O. In r²SCAN, TASK and LAK it has a moment.", "r²SCAN": 0.978, "TASK": 0.873, "LAK": 0.901}, {"member": "6.25% of the Zn sites (1.5×10²¹ cm⁻³)", "note": "It takes the site Zn 4a, beside 6 O. In HSE06, r²SCAN, TASK and LAK it has a moment.", "HSE06": 1.38, "r²SCAN": 1.386, "TASK": 1.247, "LAK": 1.381}, {"member": "12.5% of the Zn sites (3.1×10²¹ cm⁻³)", "note": "It takes the site Zn 4a, beside 6 O. In HSE06, r²SCAN, TASK and LAK it has a moment. In HSE06, r²SCAN, TASK and LAK its effect on the Fermi level is uncertain. In HSE06, r²SCAN, TASK and LAK a band edge isn't well defined.", "HSE06": 1.909, "r²SCAN": 1.848, "TASK": 1.704, "LAK": 1.774}], "agreement": {"margin": 0.03, "all methods": {"on_each_member's_sign": {"agree": 3, "disagree": 0}, "on_each_pair's_order": {"agree": 3, "disagree": 0}}, "TASK against r²SCAN": {"on_each_member's_sign": {"agree": 3, "disagree": 0}, "on_each_pair's_order": {"agree": 3, "disagree": 0}, "mean_difference": -0.129, "mean_absolute_difference_as_percent_of_the_mean_size": 9.2, "mean_absolute_difference_in_changes_between_members_as_percent_of_their_mean_size": 4.5}, "LAK against r²SCAN": {"on_each_member's_sign": {"agree": 3, "disagree": 0}, "on_each_pair's_order": {"agree": 3, "disagree": 0}, "mean_difference": -0.052, "mean_absolute_difference_as_percent_of_the_mean_size": 3.7, "mean_absolute_difference_in_changes_between_members_as_percent_of_their_mean_size": 8.3}, "HSE06 against r²SCAN": {"on_each_member's_sign": {"agree": 2, "disagree": 0}, "on_each_pair's_order": {"agree": 1, "disagree": 0}, "mean_difference": 0.0275, "mean_absolute_difference_as_percent_of_the_mean_size": 2.1, "mean_absolute_difference_in_changes_between_members_as_percent_of_their_mean_size": 14.5}}}, {"quantity": "the electrons' optical mass, in free electron masses", "methods_and_checks": ["Plane-wave PAW calculations in VASP 6.6.1 (our patched build) of ordered supercells with the undoped lattice, on r²SCAN's structures (with rVV10 in a layered host), with no spin–orbit coupling. Our own script unfolds their bands onto the host's. The masses missed our check against measured plasma energies: for 10 pairs of host and dopant, HSE06's median error was 32%, and the meta-GGAs' 19 to 34%. In HSE06, Mo in In₂O₃ got no mass, and counts as a miss. P in Ge was within 1%, Sn in In₂O₃ about 10% too light, C in GaAs 45% too heavy, and Nb in SrTiO₃ 65% too light. Two labs' masses for Al in ZnO themselves differ by a factor of 1.8. Between two shapes of cell, for 120 donors and acceptors in r²SCAN, the dopant's effect on the Fermi level differed by a median of 0.006 eV (2% of its depth), and for one in ten by over 0.04 eV (9%). Its effect on the mass differed by under 4% of the mass for nine in ten."], "members": [{"member": "3.12% of the Zn sites (7.7×10²⁰ cm⁻³)", "note": "It takes the site Zn 4a, beside 6 O. In r²SCAN, TASK and LAK it has a moment.", "r²SCAN": 0.41, "TASK": 0.422, "LAK": 0.407}, {"member": "6.25% of the Zn sites (1.5×10²¹ cm⁻³)", "note": "It takes the site Zn 4a, beside 6 O. In HSE06, r²SCAN, TASK and LAK it has a moment.", "HSE06": 0.452, "r²SCAN": 0.488, "TASK": 0.496, "LAK": 0.478}, {"member": "12.5% of the Zn sites (3.1×10²¹ cm⁻³)", "note": "It takes the site Zn 4a, beside 6 O. In HSE06, r²SCAN, TASK and LAK it has a moment. In HSE06, r²SCAN, TASK and LAK its effect on the Fermi level is uncertain. In HSE06, r²SCAN, TASK and LAK a band edge isn't well defined.", "HSE06": 0.58, "r²SCAN": 0.635, "TASK": 0.662, "LAK": 0.619}], "agreement": {"margin": 0.05, "all methods": {"on_each_member's_sign": {"agree": 3, "disagree": 0}, "on_each_pair's_order": {"agree": 3, "disagree": 0}}, "TASK against r²SCAN": {"on_each_member's_sign": {"agree": 3, "disagree": 0}, "on_each_pair's_order": {"agree": 3, "disagree": 0}, "mean_difference": 0.0157, "mean_absolute_difference_as_percent_of_the_mean_size": 3.1, "mean_absolute_difference_in_changes_between_members_as_percent_of_their_mean_size": 8.4}, "LAK against r²SCAN": {"on_each_member's_sign": {"agree": 3, "disagree": 0}, "on_each_pair's_order": {"agree": 3, "disagree": 0}, "mean_difference": -0.00967, "mean_absolute_difference_as_percent_of_the_mean_size": 1.9, "mean_absolute_difference_in_changes_between_members_as_percent_of_their_mean_size": 5.8}, "HSE06 against r²SCAN": {"on_each_member's_sign": {"agree": 2, "disagree": 0}, "on_each_pair's_order": {"agree": 1, "disagree": 0}, "mean_difference": -0.0455, "mean_absolute_difference_as_percent_of_the_mean_size": 8.1, "mean_absolute_difference_in_changes_between_members_as_percent_of_their_mean_size": 12.9}}}, {"quantity": "the electrons' optical mass over that of the undoped host's rigid bands with as many, less one, in %", "methods_and_checks": ["Plane-wave PAW calculations in VASP 6.6.1 (our patched build) of ordered supercells with the undoped lattice, on r²SCAN's structures (with rVV10 in a layered host), with no spin–orbit coupling. Our own script unfolds their bands onto the host's. Between two shapes of cell, for 120 donors and acceptors in r²SCAN, the dopant's effect on the Fermi level differed by a median of 0.006 eV (2% of its depth), and for one in ten by over 0.04 eV (9%). Its effect on the mass differed by under 4% of the mass for nine in ten."], "members": [{"member": "3.12% of the Zn sites (7.7×10²⁰ cm⁻³)", "note": "It takes the site Zn 4a, beside 6 O. In r²SCAN, TASK and LAK it has a moment.", "r²SCAN": 3.0, "TASK": 1.0, "LAK": 2.0}, {"member": "6.25% of the Zn sites (1.5×10²¹ cm⁻³)", "note": "It takes the site Zn 4a, beside 6 O. In HSE06, r²SCAN, TASK and LAK it has a moment.", "HSE06": 0.0, "r²SCAN": 4.0, "TASK": 3.0, "LAK": 3.0}, {"member": "12.5% of the Zn sites (3.1×10²¹ cm⁻³)", "note": "It takes the site Zn 4a, beside 6 O. In HSE06, r²SCAN, TASK and LAK it has a moment. In HSE06, r²SCAN, TASK and LAK its effect on the Fermi level is uncertain. In HSE06, r²SCAN, TASK and LAK a band edge isn't well defined.", "HSE06": 3.0, "r²SCAN": 9.0, "TASK": 8.0, "LAK": 9.0}], "agreement": {"margin": 8.0, "all methods": {"on_each_member's_sign": {"agree": 0, "disagree": 0, "too_close_to_tell": 3}, "on_each_pair's_order": {"agree": 0, "disagree": 0, "too_close_to_tell": 3}}, "TASK against r²SCAN": {"on_each_member's_sign": {"agree": 0, "disagree": 0, "too_close_to_tell": 3}, "on_each_pair's_order": {"agree": 0, "disagree": 0, "too_close_to_tell": 3}, "mean_difference": -1.33, "mean_absolute_difference_as_percent_of_the_mean_size": null, "mean_absolute_difference_in_changes_between_members_as_percent_of_their_mean_size": null}, "LAK against r²SCAN": {"on_each_member's_sign": {"agree": 1, "disagree": 0, "too_close_to_tell": 2}, "on_each_pair's_order": {"agree": 0, "disagree": 0, "too_close_to_tell": 3}, "mean_difference": -0.667, "mean_absolute_difference_as_percent_of_the_mean_size": null, "mean_absolute_difference_in_changes_between_members_as_percent_of_their_mean_size": null}, "HSE06 against r²SCAN": {"on_each_member's_sign": {"agree": 0, "disagree": 0, "too_close_to_tell": 2}, "on_each_pair's_order": {"agree": 0, "disagree": 0, "too_close_to_tell": 1}, "mean_difference": -5.0, "mean_absolute_difference_as_percent_of_the_mean_size": null, "mean_absolute_difference_in_changes_between_members_as_percent_of_their_mean_size": null}}}, {"quantity": "the rise of the vertical absorption edge with electrons, at the undoped lattice, in eV", "methods_and_checks": ["Plane-wave PAW calculations in VASP 6.6.1 (our patched build) of ordered supercells with the undoped lattice, on r²SCAN's structures (with rVV10 in a layered host), with no spin–orbit coupling. Our own script unfolds their bands onto the host's. None of these functionals has the carriers' dynamical screening, which narrows a real doped crystal's gap, and only the hybrid has part of their exchange. The rise of the absorption edge, or of the Fermi level over the valence edge, missed our check: for 10 donors in oxides and GaN, HSE06's was always above the measured one, by a median of 0.24 eV, or 82%, and the meta-GGAs' by 0.23 to 0.29 eV. It had the right order in 39 of the 41 pairs of one lab's samples that differ by over 0.05 eV."], "members": [{"member": "3.12% of the Zn sites (7.7×10²⁰ cm⁻³)", "note": "It takes the site Zn 4a, beside 6 O. In r²SCAN, TASK and LAK it has a moment.", "r²SCAN": 0.955, "TASK": 0.849, "LAK": 0.934}, {"member": "6.25% of the Zn sites (1.5×10²¹ cm⁻³)", "note": "It takes the site Zn 4a, beside 6 O. In HSE06, r²SCAN, TASK and LAK it has a moment.", "HSE06": 1.307, "r²SCAN": 1.403, "TASK": 1.261, "LAK": 1.387}, {"member": "12.5% of the Zn sites (3.1×10²¹ cm⁻³)", "note": "It takes the site Zn 4a, beside 6 O. In HSE06, r²SCAN, TASK and LAK it has a moment. In HSE06, r²SCAN, TASK and LAK its effect on the Fermi level is uncertain. In HSE06, r²SCAN, TASK and LAK a band edge isn't well defined."}], "agreement": {"margin": 0.03, "all methods": {"on_each_member's_sign": {"agree": 2, "disagree": 0}, "on_each_pair's_order": {"agree": 1, "disagree": 0}}, "TASK against r²SCAN": {"on_each_member's_sign": {"agree": 2, "disagree": 0}, "on_each_pair's_order": {"agree": 1, "disagree": 0}, "mean_difference": -0.124, "mean_absolute_difference_as_percent_of_the_mean_size": 10.5, "mean_absolute_difference_in_changes_between_members_as_percent_of_their_mean_size": 8.0}, "LAK against r²SCAN": {"on_each_member's_sign": {"agree": 2, "disagree": 0}, "on_each_pair's_order": {"agree": 1, "disagree": 0}, "mean_difference": -0.0185, "mean_absolute_difference_as_percent_of_the_mean_size": 1.6, "mean_absolute_difference_in_changes_between_members_as_percent_of_their_mean_size": 1.1}}}, {"quantity": "the lattice's mean linear strain over the dopants' density, in Å³", "methods_and_checks": ["r²SCAN in VASP 6.6.1 (our patched build): the stress of an ordered supercell, relaxed at the undoped lattice, over the host's stiffness. Against measured lattices, for 17 dopants in Si, Ge, diamond, GaAs, GaSb and two oxides, the median error in the strain over the dopants' density was 0.25 Å³, or 9%, with every sign right, which passed our check. In those oxides, Nb's in SrTiO₃ was 1% too large, and Sn's in In₂O₃ 37% too small. It has no layered host."], "members": [{"member": "3.12% of the Zn sites (7.7×10²⁰ cm⁻³)", "note": "It takes the site Zn 4a, beside 6 O. In r²SCAN, TASK and LAK it has a moment.", "r²SCAN": 3.69}, {"member": "6.25% of the Zn sites (1.5×10²¹ cm⁻³)", "note": "It takes the site Zn 4a, beside 6 O. In HSE06, r²SCAN, TASK and LAK it has a moment.", "r²SCAN": 3.66}, {"member": "12.5% of the Zn sites (3.1×10²¹ cm⁻³)", "note": "It takes the site Zn 4a, beside 6 O. In HSE06, r²SCAN, TASK and LAK it has a moment. In HSE06, r²SCAN, TASK and LAK its effect on the Fermi level is uncertain. In HSE06, r²SCAN, TASK and LAK a band edge isn't well defined.", "r²SCAN": 3.63}]}]}